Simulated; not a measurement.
{"formula": "Co2B", "space_group": "Fddd", "property": "phonon-limited electrical resistivity", "method": {"name": "Harmonic phonons and their coupling to each spin's electrons by linear response in PBEsol, without spin–orbit coupling, and then the Boltzmann equation with the spins held in the ground state's order, whose result our own script scales to the converged plasma energies", "program": "dft", "known_error": "It leaves out magnons and disorder of the spins, and in our tests it gave 0.24 to 0.79 times the measured resistivities of seven magnets that are ordered at 300 K, and Fe's current a polarisation of 21%, against 77% measured in a film (arXiv:2412.20531)."}, "notes": ["The mesh of phonons stands for a supercell 12 Å wide.", "The resistivity that is given without an axis is the inverse of the conductivity's mean over directions, any mean free path is a mean too, and each plasma energy a root mean square.", "Magnons and disorder of the spins are left out. They add to the resistivity and mix the two spins' currents, the more so the nearer the ordering temperature is, which isn't calculated here.", "A magnet's phonons are interpolated plainly, with no correction from the mesh for the Fermi surface, which can put λ a fifth or more off.", "These numbers are for spins that are held in order, which can itself make directions differ. If the real crystal orders only below 300 K, or not at all, then at 300 K its current isn't polarised, and any disordered moments may scatter more than the phonons do.", "It's in PBEsol since we don't run r²SCAN's linear response on magnets.", "The remaining notes are on the crystal's structure and ground state.", "r²SCAN puts the magnetic metals Cr, Fe and Co too low in energy beside many of their compounds, so one that has been made can seem unstable, most of all where that element is among its competing phases.", "r²SCAN can give a metal moments that are too large, or that the real one lacks, and can choose the wrong order."], "caution": "Some of these results are doubtful; see the notes after them.", "structure": {"origin_choice": 2, "cell": {"a": 4.073, "b": 7.212, "c": 14.053}, "sites": [["Co", "16f", 0.125, 0.2925, 0.125], ["Co", "16g", 0.125, 0.125, 0.5416], ["B", "16g", 0.125, 0.125, 0.0006]], "relaxed_in": "r²SCAN", "starting_structure": "a calculated one from the Alexandria database"}, "values": {"resistivity_300K_microohm_cm": 27, "resistivity_by_axis_300K_microohm_cm": {"a": 26, "b": 22, "c": 37}, "current_weighted_mean_free_path_300K_nm": 6.5, "currents_spin_polarisation_towards_the_majority_percent": 77, "largest_size_of_that_polarisation_along_any_direction_percent": 85, "carriers_by_spin": {"majority": {"plasma_energy_eV": 2.9, "states_at_fermi_level_per_eV_per_atom": 0.25, "electron_phonon_coupling_lambda": 0.26, "transport_electron_phonon_coupling": 0.26}, "minority": {"plasma_energy_eV": 1.4, "states_at_fermi_level_per_eV_per_atom": 0.59, "electron_phonon_coupling_lambda": 0.47, "transport_electron_phonon_coupling": 0.47}}}, "measured": ["Measured on Co2B (I4/mcm): resistivity 33 μΩ cm (298 K)."], "ground_state": {"method": "r²SCAN", "program": "dft", "energy_above_hull_meV_per_atom": 8, "magnetic_order": "ferromagnetic"}, "notes_on_the_results": {"notes": ["The values aren't for the structure given, but for the one to which it relaxes again in PBEsol, where its volume is 2.3% smaller. The moments within its atoms' spheres are 31% below the ground state's, and its net moment is 1.94 μB per formula unit, against the ground state's 2.75.", "The current is shared between the spins by Ziman's formula, as if only phonons scattered, and no collision flipped a spin. Its polarisation is then +77% in the mean over directions, and runs from +60% to +85% with the direction.", "Any mean free path isn't scaled to the converged plasma energies, and its convergence wasn't checked. With an eighth of the points on the mesh for the Fermi surface, the resistivity differs by up to 2%. For any spin that carries much of the current, the full mesh's density of states is within 3% of the converged one. The phonons' own mesh wasn't refined. At q = (0, 0, 1), q = (0, 1, 1), q = (0.5, 0.5, 0.5) and q = (0.5, 0.5, 1.5) in the reciprocal axes of the cell that is given, where a distortion would double the primitive cell, the phonons are merely interpolated, so an instability there could be missed."]}, "run_times": {"this_property": ["PBEsol single point (12 atoms, 96 k-points, spin-polarised): 14 s on 4 vCPUs (Intel Xeon).", "PBEsol single point (12 atoms, 1,029 k-points, spin-polarised): 17 s on 16 vCPUs (Intel Xeon).", "PBEsol relaxation (12 atoms, 384 k-points, spin-polarised, 6 steps): 13 s on 16 vCPUs (Intel Xeon).", "PBEsol DFPT electron–phonon coupling with its ground state and Boltzmann resistivity (12 atoms, 324 k-points, 12-point q-mesh, 6,144-point fine k- and q-mesh, spin-polarised): 2.3 h on 60 vCPUs (Intel Xeon).", "Together these used 141 vCPU-hours."]}}